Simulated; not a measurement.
{"formula": "La2S3", "space_group": "Pnma", "property": "Seebeck coefficient against doping and temperature", "of": {"carriers": "electrons"}, "method": {"name": "Boltzmann equation at a constant relaxation time, on HSE06's bands with spin–orbit coupling, as our own script fitted them to its levels and r²SCAN's", "program": "The DFT code and BoltzTraP2 26.3.1", "known_error": "In our only tests with gaps over 1 eV in r²SCAN, on three oxides and TiCoSb, whose gaps reach 2.2 eV, it fell short of all 14 measured coefficients, typically by a third. Our checks add no k-points between the lines that a note describes, so a value can occasionally be off by several times what they show, above all where many bands cross near an edge, as in a supercell."}, "notes": ["Each mass is that of one parabolic band with as many electrons and the same conductivity or Seebeck coefficient.", "The values without an axis are for grains of all orientations side by side.", "While one sign of carrier conducts, the coefficient depends on how the relaxation time changes with energy, and not on its length. The second set of values has scattering in proportion to the density of states, which in doped crystals missed measurements by more, nearly always falling short, and sometimes had the wrong sign.", "The highest power factor is sought among the dopings of 10¹⁷ to 10²¹ per cm³ that give the coefficient the carriers' own sign, and leave the Fermi level within 0.5 eV of the gap.", "Doping only moves the Fermi level in the static crystal's bands, which is crude at 10²¹ per cm³. Phonon drag and polarons are left out, and whether the crystal can be so doped or so heated isn't calculated.", "The remaining notes are on the crystal's structure and ground state.", "The gap in r²SCAN+rVV10 is typically 20 to 30% too narrow, by our tests."], "caution": "Some of these results are doubtful; see the notes after them.", "values": {"net_doping_per_cm3": [1e+18, 1e+19, 1e+20, 1e+21], "seebeck_coefficient_microvolt_per_K": {"300 K": [-388, -198, -62, null], "600 K": [-478, -283, -114, null], "900 K": [-532, -335, -154, null]}, "seebeck_coefficient_with_scattering_by_density_of_states_microvolt_per_K": {"300 K": [-343, -158, -38, null], "600 K": [-430, -236, -76, null], "900 K": [-480, -285, -109, null]}, "seebeck_coefficient_by_axis_microvolt_per_K": {"a": {"300 K": [-388, -199, -62, null], "600 K": [-479, -284, -115, null], "900 K": [-533, -337, -156, null]}, "b": {"300 K": [-388, -199, -63, null], "600 K": [-480, -285, -117, null], "900 K": [-536, -340, -159, null]}, "c": {"300 K": [-386, -197, -60, null], "600 K": [-476, -280, -110, null], "900 K": [-526, -330, -147, null]}}, "conductivity_over_relaxation_time_1e18_per_ohm_m_s": {"300 K": [0.063, 0.62, 5.8, null], "600 K": [0.06, 0.6, 5.7, null], "900 K": [0.058, 0.58, 5.5, null]}, "conductivity_over_relaxation_time_by_axis_1e18_per_ohm_m_s": {"a": {"300 K": [0.063, 0.62, 5.9, null], "600 K": [0.061, 0.6, 5.8, null], "900 K": [0.059, 0.58, 5.6, null]}, "b": {"300 K": [0.061, 0.6, 5.7, null], "600 K": [0.059, 0.59, 5.7, null], "900 K": [0.057, 0.57, 5.6, null]}, "c": {"300 K": [0.065, 0.64, 5.9, null], "600 K": [0.062, 0.61, 5.7, null], "900 K": [0.058, 0.58, 5.4, null]}}, "undoped_seebeck_coefficient_microvolt_per_K": {"900 K": -556}, "undoped_seebeck_coefficient_with_scattering_by_density_of_states_microvolt_per_K": {"900 K": -934}, "undoped_seebeck_coefficient_by_axis_microvolt_per_K": {"a": {"900 K": -540}, "b": {"900 K": -617}, "c": {"900 K": -516}}, "undoped_conductivity_over_relaxation_time_1e18_per_ohm_m_s": {"900 K": 0.00019}, "undoped_conductivity_over_relaxation_time_by_axis_1e18_per_ohm_m_s": {"a": {"900 K": 0.00019}, "b": {"900 K": 0.00018}, "c": {"900 K": 0.00019}}, "undoped_carriers_of_each_sign_per_cm3": {"900 K": 2500000000000000.0}, "fermi_level_above_the_conduction_band_bottom_eV": {"300 K": [-0.05, 0.02, 0.17, null], "600 K": [-0.16, -0.03, 0.16, null], "900 K": [-0.29, -0.1, 0.13, null]}, "conductivity_mass_in_electron_masses": {"300 K": [0.45, 0.45, 0.48, null], "600 K": [0.47, 0.47, 0.49, null], "900 K": [0.49, 0.49, 0.51, null]}, "seebeck_mass_in_electron_masses": {"300 K": [0.44, 0.44, 0.45, null], "600 K": [0.44, 0.45, 0.45, null], "900 K": [0.45, 0.45, 0.45, null]}, "highest_power_factor_over_relaxation_time_1e10_W_per_m_K2_s": {"300 K": 2.7, "600 K": 7.5, "900 K": 13}, "doping_at_that_power_factor_per_cm3": {"300 K": 2e+19, "600 K": 7e+19, "900 K": 1e+20}, "seebeck_coefficient_at_that_power_factor_microvolt_per_K": {"300 K": -135, "600 K": -135, "900 K": -141}, "gap_of_these_bands_eV": 1.68}, "structure": {"cell": {"a": 7.587, "b": 4.15, "c": 15.844}, "sites": [["La", "4c", 0.145, 0.25, 0.2045], ["La", "4c", 0.2645, 0.25, 0.9558], ["S", "4c", 0.0103, 0.25, 0.3903], ["S", "4c", 0.1462, 0.25, 0.7802], ["S", "4c", 0.3714, 0.25, 0.567]], "relaxed_in": "r²SCAN+rVV10", "starting_structure": "a measured one from the Crystallography Open Database"}, "ground_state": {"method": "r²SCAN+rVV10", "program": "dft", "energy_above_hull_meV_per_atom": 0, "magnetic_order": "none"}, "notes_on_the_results": {"notes": ["The bands are r²SCAN's, corrected by a fit to HSE06's own levels at 35 k-points. Near the edges the fit misses a point that is left out of it by about 4 meV, on average.", "The bands have a gap of 1.68 eV, against a gap of 1.28 eV in r²SCAN with spin–orbit coupling. HSE06 places f bands only roughly, so these results would be unreliable if the narrow f bands of La lay near a band edge, which this calculation doesn't tell.", "The sums count the calculated bands' states within 1.2 eV of the band edges, with BoltzTraP2's limit on the Fermi function's argument (fd._FD_XMAX) set to 60. For the second set, our script finds the mean squared velocity at each energy in bins of 0.005 meV, on up to eight randomly shifted k-meshes.", "BoltzTraP2 interpolated the bands from 486 k-points that symmetry leaves distinct, and misses further points near the edges by about 4 meV. The crystal's lattice planes lie up to 15.8 Å apart, so each k-point near a band edge was put on a line of 16 across the zone, at right angles to those planes. As a check, the sums were repeated with lines of half as many, and with a Fourier series that is smoother from one line to the next, each time with other random shifts. That changes the given tables of Seebeck coefficients and conductivities by 3% or less, with a coefficient's size taken as at least 86 μV/K and at most 500.", "The undoped values hang on the gap, and the coefficient above all on the assumption that electrons and holes have the same relaxation time. At 900 K they hold only for a perfect crystal, since a real one's defects can outnumber so few carriers. At 300 and 600 K so few carriers cross the gap that they aren't given.", "A null Seebeck coefficient at one doping is where the Fermi level would lie over 0.5 eV beyond the gap, which wasn't calculated.", "The remaining notes are on the crystal's structure and ground state.", "Learned potentials relaxed some other structures of this formula and put them higher, and DFT didn't calculate them, so one may still be lower."]}, "run_times": {"this_property": ["r²SCAN single point, 2 runs (20 atoms): 29 s (24 k-points) and 52 s (80 k-points) on 4 vCPUs (AMD EPYC).", "r²SCAN single point with band energies (20 atoms, 24 k-points, bands at 44 k-points): 15 s on 16 vCPUs (AMD EPYC).", "r²SCAN single point with band energies (20 atoms, 24 k-points, bands at 4 k-points): 21 s on 4 vCPUs (AMD EPYC).", "r²SCAN+SOC single point with band energies, 10 runs (20 atoms, 24 k-points): from 25 s (bands at 5 k-points) to 5.9 min (bands at 85 k-points) on 16 vCPUs, summing to 20 min.", "Gaussian-process model of a hybrid's correction to the bands, 3 runs: 2 to 4 s each on 4 vCPUs (AMD EPYC), summing to 9 s.", "HSE06+SOC single point with band energies, 2 runs (20 atoms, 8 k-points, light settings): 3.0 min (bands at 12 k-points) and 5.0 min (bands at 18 k-points) on 32 vCPUs (AMD EPYC).", "BoltzTraP2, band interpolation and Boltzmann transport, 3 runs (20 atoms, 15 bands): from 9 s (259 irreducible k-points) to 18 s (486 irreducible k-points) on 4 vCPUs (Intel Xeon), summing to 41 s.", "Together these used 9.8 vCPU-hours."]}}